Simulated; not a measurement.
{"formula": "ZrCoZn11", "space_group": "C2/m", "property": "electric field gradients and quadrupole couplings", "method": {"name": "r²SCAN", "program": "dft", "known_error": "In our tests on 74 crystals, none a known magnet or with a U, 83 quadrupole couplings lay typically 10% from the measured ones, but small ones can be far off, and in four salts with nearly degenerate d orbitals Fe's Mössbauer splittings were mostly 1.6 to 3 times too large."}, "notes": ["The gradients are for atoms at rest. Vzz is the tensor's principal value of largest size. A coupling is the size of eQVzz/h, for the isotope's tabulated quadrupole moment Q (Stone, IAEA, INDC(NDS)-0833, 2021). A site's number counts its element's sites in the structure's order.", "At Zr, Zn1, Zn2, Zn3 and Zn4, a coarser mesh of k-points may change the gradient by up to a quarter, or by 0.04 × 10²¹ V/m² where it is small.", "The gradients are those of the magnetic state, whose order, uneven filling of the orbitals or slight distortion can give a site a gradient or an asymmetry that the structure's symmetry forbids. Where it makes a site's atoms differ, the largest is given. An NQR line leaves out the hyperfine field of that order, which would split it.", "The remaining notes are on the crystal's structure and ground state.", "r²SCAN puts the magnetic metals Cr, Fe and Co too low in energy beside many of their compounds, so one that has been made can seem unstable, most of all where that element is among its competing phases.", "r²SCAN can give a metal moments that are too large, or that the real one lacks, and can choose the wrong order."], "caution": "Some of these results are doubtful; see the notes after them.", "structure": {"cell": {"a": 5.014, "b": 12.246, "c": 6.517, "beta": 112.25}, "sites": [["Zr", "2a", 0, 0, 0], ["Co", "2c", 0, 0, 0.5], ["Zn", "2d", 0, 0.5, 0.5], ["Zn", "4e", 0.25, 0.25, 0], ["Zn", "8j", 0.1137, 0.395, 0.2158], ["Zn", "8j", 0.1609, 0.171, 0.356]], "relaxed_in": "r²SCAN", "starting_structure": "a calculated one from the Alexandria database"}, "values": {"sites": {"Zr": {"Vzz_1e21_V_per_m2": -4.17, "asymmetry": 0.04, "isotope": "91Zr", "quadrupole_coupling_size_MHz": 17.7, "highest_NQR_line_MHz": 5.32}, "Co": {"Vzz_1e21_V_per_m2": 3.33, "asymmetry": 0.39, "Vzz_axis": "at 87° to its shortest bond (to Zn)", "isotope": "59Co", "quadrupole_coupling_size_MHz": 33.9, "highest_NQR_line_MHz": 7.15}, "Zn1": {"Vzz_1e21_V_per_m2": -5.2, "asymmetry": 0.66, "isotope": "67Zn", "quadrupole_coupling_size_MHz": 15.3, "highest_NQR_line_MHz": 4.29}, "Zn2": {"Vzz_1e21_V_per_m2": 1.73, "asymmetry": 0.29, "isotope": "67Zn", "quadrupole_coupling_size_MHz": 5.11, "highest_NQR_line_MHz": 1.51}, "Zn3": {"Vzz_1e21_V_per_m2": -3.29, "asymmetry": 0.88, "isotope": "67Zn", "quadrupole_coupling_size_MHz": 9.71, "highest_NQR_line_MHz": 2.62}, "Zn4": {"Vzz_1e21_V_per_m2": 3.79, "asymmetry": 0.63, "isotope": "67Zn", "quadrupole_coupling_size_MHz": 11.2, "highest_NQR_line_MHz": 3.15}}}, "ground_state": {"method": "r²SCAN", "program": "dft", "energy_above_hull_meV_per_atom": 42, "magnetic_order": "ferromagnetic"}, "notes_on_the_results": {"notes": ["By Löwdin's projections, Co's d orbitals hold 8.13 electrons, and dxy + dx²−y² − (dxz + dyz)/2 − dz² is +0.14, with z along the axis of Vzz. These counts move charge from anions to cations, so they compare only between sites with like neighbours, and to about 0.03 electron. A positive imbalance makes Vzz more positive, but uneven p orbitals, which aren't counted, often outweigh it.", "Where the asymmetry is near 1, Vzz's sign and axis say little."]}, "run_times": {"this_property": ["r²SCAN single point with electric field gradients, 2 runs (13 atoms, spin-polarised): 2.4 min (480 k-points) and 6.1 min (1,120 k-points) on 16 vCPUs (Intel Xeon).", "r²SCAN single point (13 atoms, 480 k-points, spin-polarised): 2.9 min on 16 vCPUs (Intel Xeon).", "Together these used 3.0 vCPU-hours."]}}